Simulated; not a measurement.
{"property": "capture of carriers at a defect's level", "host": "β-Ga₂O₃", "formula": "Ga2O3", "space_group": "C2/m", "defect": "Cd on a site of Ga", "symbol": "Cd_Ga", "level": "(0/-1)", "lies_on": "site 2 of Ga's 2 kinds (6 O at a mean 2.00 Å in the crystal)", "series": ["Capture at the levels of Cd_Ga in β-Ga₂O₃", "Capture at the (0/-1) level of Cd_Ga in β-Ga₂O₃, alone and with a neighbouring defect", "Capture at the (0/-1) level of defects on a site of Ga in β-Ga₂O₃", "Capture at the (0/-1) level of Cd on a cation's site, in several hosts"], "method": "Every value is calculated by DFT, and not measured, in our plane-wave PAW DFT code. Each is under its method's name: the screened hybrid HSE06; DD-r²SCAN, which is r²SCAN with a share of 1/ε∞ = 0.265 of unscreened exact exchange; the middle-range hybrid HISS; or plain r²SCAN, whose gap is too narrow. The cell has 170 sites, on r²SCAN's lattice, with one mean-value k-point and smooth cutoffs centred on 510 eV (HSE06 and HISS) and 540 eV (DD-r²SCAN and r²SCAN). Each charge's start came from a search of many sites, shapes and spins in r²SCAN and HSE06. HSE06 relaxed those starts. To find two states that a downhill path joins, one charge's structure is then given the other charge and relaxed. Each method relaxed both states at those spins, and followed each along the line through the minima, with closed shells kept unpolarised. Lower electronic states were searched for at both minima's structures, and not at the other points. The points take a looser SCF tolerance than the default, which moved a test's energy by under 0.2 meV. Where the carrier leaves its orbital on the defect, the difference of the two curves is extended as a straight line. Levels have Kumagai and Oba's correction (Phys. Rev. B 89, 195205), and count from that method's own band edges. The ions beyond the cell are added, as a second vibration that a point charge displaces, to the relaxation energies, Huang–Rhys factors, light, barriers and cross-sections. Cross-sections follow Alkauskas, Yan and Van de Walle (Phys. Rev. B 90, 075202), on each method's anharmonic curves. All take HSE06's electron–phonon coupling with the bands within 26 meV of the edge, uncorrected for the cell's charge, and a point charge's Sommerfeld factor at HSE06's harmonic mean mass. That analysis is by our own code. There is no spin–orbit coupling, dispersion term, vibrational entropy or narrowing of the gap by vibrations.", "lab_check": {"result": "This kind missed most of the marks that were set before it was compared with measurements. Only its levels passed. The figures are HSE06's, mostly for Si, Ge and GaN, and no gate oxide or silicon nitride was checked.", "levels": "Passed in HSE06 and DD-r²SCAN, and missed in the other two. 55 of 57 were found, and missed by 0.13 eV on average (10% of the gap), and by up to 0.67. DD-r²SCAN's missed by 0.13, HISS's by 0.18 and r²SCAN's by 0.28. Differences within a host missed by 0.14 eV, which is 90% of their mean size, though those over 0.2 eV had the right sign in 93% of pairs. The only three in oxides (Ga₂O₃ and ZnO) were all about 0.4 eV too shallow (34 to 71% of their depth). HSE06's gaps of GaN and AlN are 8% too narrow, and the other hybrids' 5 to 16% too wide. Oxides' gaps may be further off.", "relaxation_energies": "Missed. 20 were too large by 0.17 eV on average (53% of the measured mean), as an offset and not a factor, and the other hybrids' were larger still. In GaN about 0.07 eV of that comes from how the measured ones are defined. Changes within a host were good to 28%, and those over 0.1 eV had the right sign in 96% of pairs. Ten phonon energies were 37% too low, largely as they leave out the ions beyond the cell.", "light": "Missed. All 16 energies were too low, by 0.45 eV on average (17%; DD-r²SCAN's missed by 12% and HISS's by 11%) and by up to 1.3 in ZnO, though changes over 0.2 eV within a host all had the right sign. Ten widths in GaN were within 11% on average, but their order was unreliable.", "cross_sections": "Missed badly. 30 of 44 got a value. The 16 that release under three times their relaxation energy were off by a median factor of 10, and by up to 10⁵. The other 14 were off by a median factor of about 6,000, and by up to 10¹⁰ or more, nearly all too low, as were all 7 at attractive centres.", "barriers": "Missed. The cross-sections' own had a value for only 11, which missed by 0.02 eV on average, or as much as their size. Of the 16 classical barriers on the curves, 8 were under 0.1 eV, and the rest were 0.12 to 2.3 eV. So a high barrier or a small cross-section here doesn't show that the real capture is slow."}, "known_error": "A random sample, of 69 levels of 25 defects, was repeated in HSE06 in a cell about twice as large, at one k-point. In gaps over 2 eV the levels moved by 0.3% of the gap on average, the relaxation energies by 1.5% of their mean and the barriers by 5% of theirs. In narrower gaps those were 1.3%, 7% and 27%, the last mostly in a few cases. Cross-sections typically moved under twofold, but at worst by over 10⁵ (in Ge). By the later, fuller set of those repeats, about one in nine distances between the minima, and one in seven Huang–Rhys factors, moved by 10% or more. Searching 26 crossings in all coordinates changed their barriers by about 20% of their mean, and lowered 5 by over 0.1 eV. In a small cell, VASP's HSE06 repeated 172 sums of the two relaxation energies to 0.3% of their mean in the wider gaps, and to 0.5% in the narrower. In one more it ended in another electronic state, and was 55% higher. A barrier that rests on an extended curve is rough. Searching 47 defects again, with three times the random moves, found a state that was over 0.1 eV lower at 5 of their 154 stable charges (3%), all in oxides.", "definitions": "Q is the mass-weighted distance along the straight line from the higher charge's minimum (x = 0) to the lower's (x = 1). A charge's relaxation energy is its energy at the other's structure above its own minimum. Its phonon energy is from the cell's curvature along Q about that minimum, and its Huang–Rhys factor counts the phonons in its relaxation. A barrier on the curves is the least classical energy at which the two states meet, with the carrier at its band's edge. Tunnelling or a crossing off the line can make a real activation energy far lower, and a repulsive centre's field adds to it. Marcus's is (released − λ)²/4λ, for the mean relaxation energy λ, where the two are within twofold. A capture is inverted if it releases more than the final charge's relaxation energy. Light's energies are vertical ones, between the level and that band's edge. They're given where they lie in the gap and both charges keep the carrier on the defect, and don't show that it glows. A width is at half height, for a Gaussian. It takes one vibration along the line for all those in the cell, and so is narrower than they would give wherever soft and stiff ones both take part. A cross-section is for direct capture by many phonons alone, into one final structure, and is the coefficient over √(3kT/m), with the density-of-states mass. It leaves out capture through excited or hydrogen-like states, other vibrations, Auger capture and light, so a real one can be far larger. The carrier is taken to be in its band, though many oxides trap holes by themselves. A host's atom between the sites, with an empty site beside it, has sometimes just swung aside by about 1 Å, with its bonds whole. A small v is a vacancy.", "notes_with_values_in_HSE06_unless_they_name_another_method": ["In this host HSE06 traps a hole with no defect, about 0.24 eV from its band's edge. So a defect binds one only by as much as its level is deeper than that."], "band_gap_eV": {"HSE06": 4.21, "DD-r²SCAN": 5.54, "HISS": 5.39, "r²SCAN": 3.02}, "level_above_valence_band_eV": {"HSE06": 0.93, "DD-r²SCAN": 1.61, "HISS": 1.43, "r²SCAN": 0.48}, "distance_between_the_minima_u½Å": {"HSE06": 1.7, "DD-r²SCAN": 2.52, "HISS": 2.72, "r²SCAN": 1.48}, "longest_move_of_an_atom_Å": {"HSE06": 0.09, "DD-r²SCAN": 0.18, "HISS": 0.2, "r²SCAN": 0.09}, "part_of_each_relaxation_energy_from_ions_beyond_the_cell_eV": 0.3, "states": [{"charge": 0, "net_spin_μB": 1, "structure_in_HSE06": "One Cd lies on a 6-fold site of Ga, with 6 O at 2.11 to 2.27 Å.", "relaxation_is_a_rough_one_from_an_extended_curve_in": "r²SCAN", "relaxation_energy_eV": {"HSE06": 0.67, "DD-r²SCAN": 0.89, "HISS": 0.99, "r²SCAN": 0.49}, "phonon_energy_meV": {"HSE06": 34, "DD-r²SCAN": 30, "HISS": 30, "r²SCAN": 29}, "Huang_Rhys_factor": {"HSE06": 15.0, "DD-r²SCAN": 24.0, "HISS": 27.0, "r²SCAN": 10.0}}, {"charge": -1, "net_spin_μB": 0, "structure_in_HSE06": "One Cd lies on a 6-fold site of Ga, with 6 O at 2.14 to 2.33 Å.", "relaxation_energy_eV": {"HSE06": 0.79, "DD-r²SCAN": 1.24, "HISS": 1.35, "r²SCAN": 0.59}, "phonon_energy_meV": {"HSE06": 39, "DD-r²SCAN": 38, "HISS": 37, "r²SCAN": 33}, "Huang_Rhys_factor": {"HSE06": 16.0, "DD-r²SCAN": 29.0, "HISS": 32.0, "r²SCAN": 13.0}}], "electron_capture": {"reaction": "Cd_Ga(0) + e⁻ → Cd_Ga(-1)", "centre": "neutral", "energy_released_eV": {"HSE06": 3.28, "DD-r²SCAN": 3.94, "HISS": 3.96, "r²SCAN": 2.54}, "Marcus's_barrier_eV": {"HSE06": 2.24, "DD-r²SCAN": 1.94, "HISS": 1.67, "r²SCAN": 1.83}, "emitted_light_eV": {"HSE06": 2.49, "DD-r²SCAN": 2.7, "HISS": 2.61, "r²SCAN": 1.95}, "its_width_at_0_K_eV": {"HSE06": 0.49, "DD-r²SCAN": 0.57, "HISS": 0.58, "r²SCAN": 0.44}, "absorbed_light_that_frees_the_carrier_eV": {"HSE06": 3.94, "DD-r²SCAN": 4.82, "HISS": 4.95}, "doubts_on_the_cross_section": "In HSE06 the capture releases over three times its relaxation energy, where one vibration gives far too little, and other routes usually take over.", "direct_multiphonon_cross_section_at_300_K_cm²": {"HSE06": "under 1e-24", "DD-r²SCAN": "under 1e-24", "HISS": "under 1e-24", "r²SCAN": "under 1e-24"}, "in_HSE06": {"coupling_eV_per_u½Å": 0.012, "coupling_taken_at": "Cd_Ga(-1)", "Sommerfeld_factor_at_300_K": 1.0}}, "hole_capture": {"reaction": "Cd_Ga(-1) + h⁺ → Cd_Ga(0)", "centre": "attractive", "energy_released_eV": {"HSE06": 0.93, "DD-r²SCAN": 1.61, "HISS": 1.43, "r²SCAN": 0.48}, "barrier_rests_on_an_extended_curve_in": "HSE06, DD-r²SCAN, HISS and r²SCAN", "barrier_on_the_curves_eV": {"HSE06": 0.03, "HISS": 0.08, "r²SCAN": 0.0}, "Marcus's_barrier_eV": {"HSE06": 0.01, "DD-r²SCAN": 0.07, "HISS": 0.01, "r²SCAN": 0.0}, "emitted_light_eV": {"HSE06": 0.26, "DD-r²SCAN": 0.72, "HISS": 0.44}, "its_width_at_0_K_eV": {"DD-r²SCAN": 0.42}, "absorbed_light_that_frees_the_carrier_eV": {"HSE06": 1.72, "DD-r²SCAN": 2.84, "HISS": 2.78, "r²SCAN": 1.08}, "doubts_on_the_cross_section": "A value over 1.1e-14 cm² passes what s-wave scattering allows at 300 K, so it only shows that the capture is very fast.", "direct_multiphonon_cross_section_at_300_K_cm²": {"HSE06": 3.9e-13, "DD-r²SCAN": 1.3e-14, "HISS": 3e-13, "r²SCAN": 6.9e-13}, "its_range_among_the_hybrids_in_decades": 1.5, "in_HSE06": {"coupling_eV_per_u½Å": 0.042, "coupling_taken_at": "Cd_Ga(0)", "Sommerfeld_factor_at_300_K": 28.0, "coefficient_at_300_K_cm³_per_s": 2.4e-06, "cross_section_cm²": {"150 K": 7e-13, "450 K": 2.9e-13}, "its_activation_energy_near_300_K_eV": -0.02}}, "agreement_between_methods": {"the_level_lies": {"in the gap's lower half": "HSE06, DD-r²SCAN, HISS and r²SCAN"}, "the_lower_barrier_on_the_curves_is": {"the hole's": "HSE06, DD-r²SCAN, HISS and r²SCAN"}, "the_electron's_capture_is": {"inverted": "HSE06, DD-r²SCAN, HISS and r²SCAN"}, "the_hole's_capture_is": {"inverted": "HSE06, DD-r²SCAN and HISS", "not inverted": "r²SCAN"}, "range_of_λ_among_the_hybrids_as_percent_of_its_mean": 45}, "atoms_in_HSE06": {"orbital_that_takes_the_carrier": "By Löwdin's projections at x = 0.5 and one k-point, which can make like atoms differ, it has 40% on O2 (mostly p), 12% on O4 (mostly p), 10% on Cd1 (mostly d) and 6% on O3 (mostly p), and 2% on the half of the atoms that is furthest from the defect.", "bonds_and_near_distances_that_change_most_Å_from_0_to_-1": ["O2–Ga1 2.018 → 1.889", "O4–Cd1 2.208 → 2.323", "Ga2–O2 1.879 → 1.800", "Ga1–O7 2.006 → 2.081", "O6–Cd1 2.266 → 2.326", "O5–Cd1 2.211 → 2.253"], "columns": "atom | place at x = 0, in Å from the defect's middle | move to x = 1, in Å | moments at x = 0 and 1, in μB | Bader charges likewise", "nearest_atoms": ["Cd1 | 0.00 0.00 0.00 | 0.02 -0.01 -0.08 | 0.11 0.00 | 1.42 1.34", "O1 | -2.07 -0.03 -0.39 | -0.03 0.01 0.03 | 0.04 0.00 | -1.30 -1.33", "O2 | 0.50 -1.71 -1.24 | 0.01 -0.08 -0.01 | 0.49 0.00 | -1.00 -1.33", "O3 | 0.49 1.71 -1.24 | 0.02 0.05 -0.01 | 0.05 0.00 | -1.29 -1.33", "O4 | -0.11 1.64 1.48 | 0.01 0.05 0.02 | 0.10 0.00 | -1.28 -1.34", "O5 | 2.06 -0.03 0.80 | 0.02 0.01 0.03 | 0.04 0.00 | -1.31 -1.34", "O6 | -0.11 -1.70 1.49 | 0.01 -0.01 0.01 | 0.03 0.00 | -1.31 -1.34", "Ga1 | 0.00 -3.13 0.10 | 0.03 0.04 -0.07 | 0.00 0.00 | 2.05 2.05", "Ga2 | -0.12 -1.54 -3.00 | 0.03 -0.03 0.07 | 0.01 0.00 | 1.97 1.97", "O7 | -0.14 -4.61 1.45 | 0.00 0.00 -0.01 | 0.00 0.00 | -1.35 -1.35"]}, "curves_in_HSE06": {"columns": "x | Q in u½Å | the cell's energy in eV above its own minimum, of Cd_Ga(0) | of Cd_Ga(-1). Brackets mark a point that the curve leaves out, as one charge's electrons are changing their state there or before it, and a dash one that wasn't obtained.", "points": ["-2.49 | -4.22 | 2.610 | 5.554", "-1.84 | -3.12 | 1.406 | 3.730", "-1.22 | -2.06 | 0.605 | 2.306", "-0.60 | -1.01 | 0.144 | 1.222", "0.00 | 0.00 | 0.000 | 0.491", "0.25 | 0.42 | 0.024 | 0.279", "0.50 | 0.85 | 0.097 | 0.126", "1.00 | 1.70 | 0.369 | 0.000", "1.53 | 2.59 | (0.741) | 0.148", "2.05 | 3.49 | – | 0.614", "2.57 | 4.36 | – | 1.418", "3.09 | 5.24 | – | 2.623"]}, "host_crystal": {"primitive_cell_Å": ["0.0000 3.0398 0.0000", "-1.3888 0.0000 5.6410", "6.1283 -1.5199 0.0022"], "supercell_matrix": [[-2, -2, -1], [-4, 1, 0], [1, -1, -2]], "nearest_image_Å": 12.6, "means_over_directions_in_r²SCAN": {"optical_permittivity": 3.78, "static_permittivity": 11.0, "mean_longitudinal_optical_phonon_meV": 80}, "masses_of_one_band_and_valley_in_HSE06": {"electron": {"density_of_states": 0.27, "harmonic_mean": 0.27}, "hole": {"density_of_states": 3.7, "harmonic_mean": 3.6}}}, "run_times": ["HSE06 relaxation and search for lower electronic states in our DFT code, 3 runs (170 atoms): 24 to 43 s each on one H100.", "HSE06 in our DFT code: both charges' relaxations, the points of both curves, and the searches for lower electronic states (170 atoms): 211 s on one H100.", "HSE06 relaxation of the perfect supercell, and band edges in the primitive cell, in our DFT code (170 atoms): 19 s on one H200.", "HSE06 electron–phonon couplings with the band edges in our DFT code (170 atoms): 174 s on one H100.", "DD-r²SCAN in our DFT code: both charges' relaxations, the points of both curves, and the searches for lower electronic states (170 atoms): 293 s on one H100.", "DD-r²SCAN relaxation of the perfect supercell, and band edges in the primitive cell, in our DFT code (170 atoms): 17 s on one H200.", "HISS in our DFT code: both charges' relaxations, the points of both curves, and the searches for lower electronic states (170 atoms): 288 s on one H100.", "HISS relaxation of the perfect supercell, and band edges in the primitive cell, in our DFT code (170 atoms): 51 s on one H200.", "r²SCAN in our DFT code: both charges' relaxations, the points of both curves, and the searches for lower electronic states (170 atoms): 989 s on 32 vCPUs (AMD EPYC 9755).", "r²SCAN relaxation of the perfect supercell, and band edges in the primitive cell, in our DFT code (170 atoms): 20 s on 32 vCPUs (AMD EPYC)."]}